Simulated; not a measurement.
{"formula": "Fe3Ga4", "space_group": "C2/m", "property": "magnetic ground state among collinear orders", "method": {"name": "r²SCAN", "program": "dft", "known_error": "On metals of V to Ni other than oxides and halides in our tests, it told rightly whether a magnet has a net moment or is an antiferromagnet in 82 of 96, made strong magnets' net moments 14% too large on average, and gave moments to 13 of 22 that have no magnetic order."}, "notes": ["The moments are spins alone, and a site's is that within a sphere whose radius is about 0.4 of its atom's shortest bond.", "A label such as Fe1 counts that element's sites, in the structure's order.", "r²SCAN can give a metal moments that are too large, or that the real one lacks, and can choose the wrong order."], "caution": "Some of these results are doubtful; see the notes after them.", "structure": {"cell": {"a": 10.075, "b": 7.624, "c": 7.806, "beta": 106.38}, "sites": [["Fe", "2a", 0, 0, 0], ["Fe", "4i", 0.2212, 0, 0.6398], ["Fe", "4i", 0.4914, 0, 0.3056], ["Fe", "8j", 0.136, 0.2019, 0.8473], ["Ga", "4i", 0.0406, 0, 0.3476], ["Ga", "4i", 0.2664, 0, 0.0807], ["Ga", "8j", 0.1086, 0.2965, 0.1514], ["Ga", "8j", 0.1467, 0.3159, 0.5465]], "relaxed_in": "r²SCAN", "starting_structure": "a measured one from the Crystallography Open Database"}, "values": {"magnetic_order": "antiferromagnetic", "kind_of_order_is_decided_in_this_method": true, "net_moment_μB_per_formula_unit": 0.0, "site_moments_μB": {"Fe1": [2.54, -2.54], "Fe2": [2.41, -2.41], "Fe3": [2.27, -2.27], "Fe4": [2.47, -2.47], "Ga2": [0.08, -0.08], "Ga3": [0.07, -0.07]}, "list_of_orders": [{"order": "the ground state's order (spins opposed in none of the Fe2–Fe4 pairs at 2.55 Å, none of the Fe1–Fe4 pairs at 2.57 Å, none of the Fe3–Fe4 pairs at 2.72 Å, none of the Fe2–Fe3 pairs at 2.81 Å and all of the Fe3–Fe3 pairs at 2.99 Å)", "energy_meV_per_magnetic_atom": -19.1}, {"order": "parallel spins", "energy_meV_per_magnetic_atom": 0}, {"order": "spins opposed in none of the Fe2–Fe4 pairs at 2.55 Å, half of the Fe1–Fe4 pairs at 2.57 Å, none of the Fe3–Fe4 pairs at 2.72 Å, none of the Fe2–Fe3 pairs at 2.81 Å and all of the Fe3–Fe3 pairs at 2.99 Å", "energy_meV_per_magnetic_atom": 50}, {"order": "spins opposed in all of the Fe2–Fe4 pairs at 2.55 Å, none of the Fe1–Fe4 pairs at 2.57 Å, none of the Fe3–Fe4 pairs at 2.72 Å, all of the Fe2–Fe3 pairs at 2.81 Å and none of the Fe3–Fe3 pairs at 2.99 Å", "energy_meV_per_magnetic_atom": 150}]}, "measured": ["The measured magnetic order is ferromagnetic (quoted by Wilfong et al., arXiv:2110.10648, 2021).", "The measured net moment is 4.5 μB per formula unit, at a low temperature, from the saturation magnetisation, on a single crystal (Mendez et al., arXiv:1410.2538, 2014).", "A real order can be non-collinear, or repeat over a longer distance than any of the few arrangements that are calculated.", "A measured moment includes the orbital part, which a calculation without spin–orbit coupling leaves out.", "Measured: net moment 0.643 μB/atom (at a low temperature, from the saturation magnetisation, on a single crystal)."], "ground_state": {"method": "r²SCAN", "program": "dft", "energy_above_hull_meV_per_atom": 0}, "notes_on_the_results": {"notes": ["By their coarse meshes of k-points, the list's energies can be several meV off.", "Spins are parallel out to 2.90 Å, and opposed in all of the Fe3–Fe3 pairs at 2.99 Å and in none of the Fe4–Fe4 pairs at 3.08 Å.", "This is the lowest state found from 53 collinear starts. The list's distances and energies, per Fe, are from rougher runs with fewer k-points, on one structure close to the final one. With the two compared states relaxed and with the full k-points, this state lies 8.6 meV per Fe below parallel spins. The list leaves out further states, from +53 up."]}}